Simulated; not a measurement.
{"material": "amorphous SiO₂/largely crystalline HfO₂ with an oxide layer of 75% Pb and 25% V", "family": "dipole layers between amorphous silica and largely crystalline hafnia", "design": {"dopant": "Pb", "codopant": "V", "share": 25}, "added_cations_1e14_per_cm2": {"Pb": 5.44, "V": 1.81}, "method": "Learned potentials made this structure. NEP89 quenched the two films, and PET-MAD relaxed them, and then, with every mass set to 25 u, melted the middle of the stack at 5000 K, held it at 3200 K for 4.5 ps, cooled it to 1400 K in 9 ps and then to 100 K, and relaxed it. r²SCAN at 500 eV (PAW, Γ point, dipole correction) then relaxed it for up to 12 steps, towards 0.12 eV/Å. Atoms tagged 0 stayed where the potentials put them, and those tagged 2 moved as one body. The undoped stacks' and crystalline oxides' values were calculated beforehand in the DFT code, with the same PAW files. A threshold shift is the vacuum step of a blank, which is the same stack with a layer of HfO₂, less this stack's.", "check_against_measurements": "This method missed its check: for six elements, differences between mean shifts were 0.32 V off, where 0.25 was allowed and predicting no change gives 0.44. That supports a large change's direction, and not its size. The other quantities are unchecked. No measured shift was compared for Pb. No measured shift was compared for V.", "limits": "There is no silicon channel, gate metal or fixed charge, and the layer was put at the interface by hand. The potentials have no explicit long-range electrostatics. PET-MAD's energies favour large dipoles more than r²SCAN's do, so it probably exaggerates differences between layers. The slab's free faces can set its gap. The melt's height is fixed by an assumed volume for each oxide, which the added thickness mostly repeats.", "note": "This is one small glass. Its step scatters from glass to glass by 0.6 to 1.2 V, depending on the layer, so only the mean of many is a prediction. A state's shares are as the DFT code divides it among the atoms, and another division would give other shares.", "zero_of_the_shifts": "The blank only adds HfO₂ to HfO₂, which should shift nothing, yet its vacuum step lies 0.26 ± 0.05 V from that of the stack with no layer, for an unknown cause. So the zero of these shifts is unsure by about that much, and those from the blank were mostly more negative than the measured ones.", "threshold_shift_of_all_cells_V": {"mean": -0.784, "standard_error": 0.07, "cells": 127, "mean_from_the_stack_with_no_layer": -0.523}, "r2SCAN": {"vacuum_step_hafnia_less_silica_eV": -0.488, "slab_gap_eV": 2.924, "highest_filled_state_shares": {"O": 0.94, "Si": 0.0, "Hf": 0.05, "Pb": 0.01, "V": 0.0}, "lowest_empty_state_shares": {"O": 0.28, "Si": 0.02, "Hf": 0.01, "Pb": 0.0, "V": 0.69}, "threshold_shift_V": -1.214, "largest_force_left_eV_per_angstrom": 0.051, "dopants": {"Pb": {"effective_coordination_number": 3.49, "oxygen_bond_angstrom": 2.386, "share_of_its_oxygens_on_Si": 0.32, "share_of_its_oxygens_on_Hf": 0.79}, "V": {"effective_coordination_number": 3.66, "oxygen_bond_angstrom": 1.692, "share_of_its_oxygens_on_Si": 0.25, "share_of_its_oxygens_on_Hf": 0.5}}, "Si_O_Si_bridges": 42, "oxygens_on_one_Si": 12, "O_O_bonds": 0}, "structure_from_the_learned_potentials": {"cell_angstrom": [10.5, 10.5, 30.0], "elements": "O O O O O Si Si Si Si O Si Si O O O O O O O O Si Si O O Si Si O O O O Si O O Si Si O O Si O O Si Si Si Si O Si O O O O O O Si Si O O O Si O O O O O Si O O O O O Si O O Hf O Hf Hf Hf Hf O O O O O O O O O O O Hf O O O O O O O O O O O O O O Hf Hf Hf O O O O O Hf Hf Hf O O O O O Hf Hf Hf Hf Hf Hf O Hf O Hf Hf O O O O O Hf Hf O O Hf O O O O O Pb O Pb Pb Pb V O Pb O V O O O O Pb O O", "tags": "0110100111100100111001010110001111000011111110111000011100000000001110012211112111212112212221211212122112122121212112121221222211221111212221121111111111111111111", "positions_angstrom": [[1.5, 6.109, 8.777], [3.158, 1.016, 12.58], [5.22, 0.045, 14.019], [9.453, 1.032, 5.45], [9.326, 5.644, 9.554], [4.208, 8.184, 6.456], [9.647, 2.476, 6.245], [10.429, 8.197, 14.779], [1.014, 7.156, 12.072], [3.951, 9.423, 10.77], [7.87, 4.918, 9.614], [3.072, 6.487, 8.644], [7.533, 4.379, 8.147], [0.986, 4.362, 14.811], [8.498, 3.562, 5.832], [2.8, 2.696, 7.77], [2.272, 1.578, 10.112], [1.549, 3.003, 12.487], [1.377, 7.993, 15.519], [9.347, 2.106, 7.808], [7.524, 4.675, 6.56], [1.696, 4.376, 13.368], [7.769, 8.031, 7.889], [5.993, 0.671, 11.196], [6.704, 9.218, 7.919], [0.034, 6.626, 9.128], [7.574, 9.604, 13.041], [3.265, 4.152, 5.685], [8.193, 6.123, 6.176], [9.105, 8.671, 5.649], [2.632, 2.194, 11.574], [3.341, 4.549, 13.575], [9.071, 0.664, 9.962], [6.321, 6.201, 11.796], [9.963, 10.041, 5.962], [0.976, 9.902, 5.442], [5.645, 8.907, 6.734], [2.952, 1.328, 8.634], [8.631, 1.878, 12.408], [5.13, 2.503, 13.529], [8.632, 0.048, 15.663], [3.799, 7.894, 11.239], [4.091, 1.19, 13.913], [4.542, 3.845, 12.733], [9.875, 9.73, 14.906], [2.338, 2.895, 6.213], [7.568, 6.829, 12.578], [3.617, 6.746, 10.121], [9.318, 7.228, 15.465], [3.351, 7.867, 7.809], [0.69, 3.065, 6.081], [9.98, 10.101, 7.584], [4.397, 5.188, 6.323], [5.126, 10.366, 10.12], [6.03, 9.19, 9.393], [5.163, 7.377, 11.97], [5.934, 4.643, 6.12], [2.359, 10.478, 6.057], [3.961, 5.355, 7.892], [3.424, 9.337, 5.636], [2.252, 0.192, 7.69], [2.692, 1.472, 5.463], [4.458, 0.77, 8.898], [8.807, 7.499, 6.782], [10.143, 7.243, 7.645], [4.354, 6.725, 5.708], [0.322, 7.432, 10.573], [7.795, 3.575, 10.493], [6.764, 5.949, 10.235], [9.003, 0.622, 8.366], [7.481, 0.161, 7.936], [2.478, 7.839, 12.169], [3.874, 5.018, 24.129], [5.024, 3.267, 24.554], [7.272, 8.398, 20.408], [6.91, 0.948, 13.075], [2.242, 7.44, 17.318], [0.328, 8.644, 19.9], [10.274, 3.277, 24.558], [1.652, 10.107, 20.937], [3.787, 6.355, 20.467], [1.251, 3.347, 20.878], [2.582, 3.275, 24.504], [6.287, 3.288, 20.864], [5.345, 5.019, 22.74], [8.467, 2.279, 19.39], [9.897, 10.317, 19.612], [5.344, 8.52, 22.737], [10.271, 10.276, 24.553], [6.782, 1.523, 19.964], [7.829, 10.274, 24.503], [7.871, 8.524, 22.546], [5.346, 1.522, 22.735], [3.665, 3.604, 20.05], [2.58, 10.272, 24.5], [8.662, 5.71, 17.856], [1.806, 5.677, 18.329], [2.624, 1.527, 22.545], [1.062, 6.755, 20.918], [2.622, 8.526, 22.541], [0.024, 3.268, 17.425], [5.022, 10.271, 24.55], [5.019, 6.769, 24.552], [9.394, 0.672, 16.938], [5.777, 9.394, 17.698], [1.21, 10.277, 23.027], [2.65, 1.758, 20.383], [7.873, 5.023, 22.548], [10.27, 6.773, 24.554], [6.826, 10.29, 20.958], [7.828, 6.777, 24.503], [6.015, 0.775, 18.296], [6.463, 3.271, 23.028], [10.081, 1.518, 18.537], [1.213, 3.277, 23.029], [4.085, 0.361, 20.387], [7.644, 8.899, 18.542], [7.874, 1.526, 22.547], [9.093, 7.523, 20.153], [7.832, 3.274, 24.505], [5.247, 4.992, 20.319], [3.872, 8.52, 24.126], [9.123, 8.524, 24.131], [8.702, 7.584, 17.378], [6.459, 6.77, 23.029], [9.126, 5.023, 24.132], [2.578, 6.776, 24.496], [3.878, 1.52, 24.128], [6.555, 6.557, 20.896], [2.157, 5.176, 20.27], [6.461, 10.272, 23.028], [0.094, 8.526, 22.741], [5.691, 5.006, 18.42], [6.368, 7.35, 16.946], [0.035, 7.919, 13.135], [5.276, 8.596, 19.501], [9.126, 1.526, 24.132], [3.525, 8.966, 20.582], [0.096, 1.529, 22.741], [2.623, 5.021, 22.543], [1.208, 6.775, 23.025], [0.13, 8.037, 17.923], [6.02, 4.98, 15.689], [0.094, 5.025, 22.739], [2.328, 8.464, 19.088], [3.876, 3.256, 11.364], [9.137, 4.278, 16.017], [1.699, 1.469, 18.674], [2.174, 0.061, 16.527], [6.294, 8.244, 14.342], [9.047, 5.194, 20.19], [5.443, 5.862, 16.903], [10.388, 3.012, 10.614], [2.13, 3.756, 16.771], [5.762, 4.832, 12.438], [8.997, 2.305, 10.811], [7.888, 1.197, 14.832], [3.861, 9.056, 16.979], [7.504, 9.424, 16.101], [3.764, 6.266, 16.625], [8.41, 8.564, 11.329], [1.126, 5.593, 12.423], [3.247, 1.473, 15.234]]}, "structure_after_r2SCAN": {"cell_angstrom": [10.5, 10.5, 30.0], "elements": "O O O O O Si Si Si Si O Si Si O O O O O O O O Si Si O O Si Si O O O O Si O O Si Si O O Si O O Si Si Si Si O Si O O O O O O Si Si O O O Si O O O O O Si O O O O O Si O O Hf O Hf Hf Hf Hf O O O O O O O O O O O Hf O O O O O O O O O O O O O O Hf Hf Hf O O O O O Hf Hf Hf O O O O O Hf Hf Hf Hf Hf Hf O Hf O Hf Hf O O O O O Hf Hf O O Hf O O O O O Pb O Pb Pb Pb V O Pb O V O O O O Pb O O", "tags": "0110100111100100111001010110001111000011111110111000011100000000001110012211112111212112212221211212122112122121212112121221222211221111212221121111111111111111111", "positions_angstrom": [[1.5, 6.109, 8.777], [3.159, 1.032, 12.561], [5.226, 0.072, 13.978], [9.453, 1.032, 5.45], [9.329, 5.633, 9.548], [4.208, 8.184, 6.456], [9.647, 2.476, 6.245], [10.322, 8.19, 14.689], [0.994, 7.166, 12.037], [3.948, 9.43, 10.765], [7.865, 4.922, 9.612], [3.072, 6.487, 8.644], [7.533, 4.379, 8.147], [0.961, 4.374, 14.757], [8.498, 3.562, 5.832], [2.8, 2.696, 7.77], [2.257, 1.57, 10.1], [1.542, 3.014, 12.453], [1.279, 7.954, 15.379], [9.347, 2.106, 7.808], [7.524, 4.675, 6.56], [1.681, 4.393, 13.325], [7.769, 8.031, 7.889], [5.995, 0.696, 11.157], [6.704, 9.218, 7.919], [0.033, 6.62, 9.12], [7.572, 9.643, 12.98], [3.265, 4.152, 5.685], [8.193, 6.123, 6.176], [9.105, 8.671, 5.649], [2.63, 2.202, 11.554], [3.323, 4.587, 13.514], [9.08, 0.677, 9.959], [6.312, 6.216, 11.755], [9.963, 10.041, 5.962], [0.976, 9.902, 5.442], [5.645, 8.907, 6.734], [2.952, 1.328, 8.634], [8.65, 1.914, 12.398], [5.115, 2.534, 13.495], [8.577, 0.05, 15.591], [3.781, 7.903, 11.234], [4.096, 1.216, 13.893], [4.529, 3.868, 12.695], [9.799, 9.734, 14.804], [2.338, 2.895, 6.213], [7.564, 6.837, 12.529], [3.603, 6.751, 10.12], [9.183, 7.245, 15.35], [3.351, 7.867, 7.809], [0.69, 3.065, 6.081], [9.98, 10.101, 7.584], [4.397, 5.188, 6.323], [5.125, 10.365, 10.11], [6.023, 9.185, 9.385], [5.151, 7.381, 11.94], [5.934, 4.643, 6.12], [2.359, 10.478, 6.057], [3.961, 5.355, 7.892], [3.424, 9.337, 5.636], [2.252, 0.192, 7.69], [2.692, 1.472, 5.463], [4.458, 0.77, 8.898], [8.807, 7.499, 6.782], [10.143, 7.243, 7.645], [4.354, 6.725, 5.708], [0.327, 7.45, 10.535], [7.78, 3.576, 10.487], [6.756, 5.966, 10.194], [9.003, 0.622, 8.366], [7.481, 0.161, 7.936], [2.453, 7.858, 12.158], [3.697, 4.967, 23.959], [4.847, 3.216, 24.383], [7.113, 8.356, 20.246], [6.9, 0.966, 13.04], [2.162, 7.427, 17.168], [0.204, 8.606, 19.742], [10.097, 3.225, 24.387], [1.506, 10.047, 20.779], [3.638, 6.297, 20.32], [1.088, 3.279, 20.693], [2.405, 3.223, 24.334], [6.123, 3.244, 20.702], [5.168, 4.967, 22.57], [8.36, 2.275, 19.284], [9.741, 10.276, 19.501], [5.166, 8.468, 22.567], [10.094, 10.224, 24.382], [6.683, 1.492, 19.85], [7.652, 10.223, 24.333], [7.694, 8.472, 22.376], [5.168, 1.47, 22.564], [3.511, 3.571, 19.88], [2.402, 10.22, 24.33], [8.547, 5.66, 17.704], [1.702, 5.654, 18.165], [2.446, 1.475, 22.375], [0.883, 6.695, 20.743], [2.444, 8.474, 22.37], [-0.074, 3.243, 17.352], [4.844, 10.219, 24.38], [4.842, 6.717, 24.382], [9.356, 0.636, 16.866], [5.654, 9.404, 17.57], [1.032, 10.225, 22.857], [2.549, 1.733, 20.229], [7.695, 4.971, 22.378], [10.093, 6.721, 24.383], [6.673, 10.239, 20.801], [7.65, 6.726, 24.333], [5.902, 0.766, 18.181], [6.286, 3.219, 22.858], [9.989, 1.5, 18.469], [1.036, 3.226, 22.859], [3.955, 0.321, 20.268], [7.493, 8.878, 18.392], [7.697, 1.474, 22.376], [8.942, 7.486, 19.916], [7.654, 3.223, 24.334], [5.108, 4.95, 20.136], [3.695, 8.468, 23.956], [8.945, 8.472, 23.961], [8.598, 7.549, 17.29], [6.282, 6.719, 22.858], [8.948, 4.971, 23.962], [2.401, 6.724, 24.326], [3.7, 1.469, 23.958], [6.406, 6.501, 20.716], [2.009, 5.133, 20.114], [6.283, 10.22, 22.857], [-0.084, 8.474, 22.571], [5.566, 4.961, 18.238], [6.257, 7.328, 16.792], [-0.046, 7.923, 13.043], [5.133, 8.567, 19.348], [8.949, 1.474, 23.962], [3.391, 8.931, 20.445], [-0.082, 1.478, 22.571], [2.446, 4.969, 22.373], [1.031, 6.723, 22.854], [0.027, 8.019, 17.761], [5.927, 4.968, 15.488], [-0.084, 4.973, 22.569], [2.211, 8.424, 18.946], [3.868, 3.262, 11.328], [9.046, 4.221, 15.924], [1.61, 1.381, 18.521], [2.044, 0.064, 16.373], [6.271, 8.239, 14.287], [8.896, 5.14, 20.047], [5.352, 5.829, 16.722], [10.376, 3.056, 10.599], [2.054, 3.731, 16.722], [5.752, 4.843, 12.383], [8.997, 2.322, 10.801], [7.858, 1.242, 14.796], [3.736, 9.043, 16.843], [7.421, 9.45, 15.994], [3.677, 6.24, 16.471], [8.435, 8.568, 11.314], [1.104, 5.602, 12.372], [3.256, 1.498, 15.212]]}, "run_times": ["melt and quench of 2 cells with the learned potential PET-MAD, 64 runs (163 atoms): 3,244 to 5,828 s each on 4 vCPUs (AMD EPYC, Intel Xeon).", "r²SCAN relaxation, 127 runs (163 atoms): 108 to 819 s each on 16 vCPUs (AMD EPYC, Intel Xeon).", "HSE06 single point, 4 runs (163 atoms): 756 to 891 s each on 16 vCPUs (AMD EPYC)."]}